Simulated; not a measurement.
{"formula": "ScCoRuSi", "space_group": "F-43m", "property": "Mössbauer parameters", "of": {"nucleus": "99Ru"}, "method": {"name": "r²SCAN", "program": "dft", "known_error": "In our tests its isomer shifts missed 11 measured ones by 0.06 mm/s on average, of a range of 1.9."}, "notes": ["The parameters are for atoms at rest. Velocities are for the γ ray of 89.4 keV.", "The isomer shift is against Ru metal, from the density at the nucleus by a straight line that is fitted to the measured shifts of 11 sites. Four of those are complex ions, which we calculated in salts of our own choice.", "The remaining notes are on the crystal's structure and ground state.", "r²SCAN puts the magnetic metals Cr, Fe and Co too low in energy beside many of their compounds, so one that has been made can seem unstable, most of all where that element is among its competing phases."], "caution": "The crystal's structure or ground state is in some doubt; see the notes after the results.", "structure": {"cell": {"a": 5.945}, "sites": [["Sc", "4a", 0, 0, 0], ["Co", "4c", 0.25, 0.25, 0.25], ["Ru", "4d", 0.75, 0.75, 0.75], ["Si", "4b", 0.5, 0.5, 0.5]], "relaxed_in": "r²SCAN", "starting_structure": "a calculated one from the Open Quantum Materials Database"}, "values": {"sites": {"Ru": {"isomer_shift_mm_per_s": -0.39, "quadrupole_coupling_mm_per_s": 0}}}, "ground_state": {"method": "r²SCAN", "program": "dft", "energy_above_hull_meV_per_atom": 99, "magnetic_order": "none"}, "notes_on_the_results": {"notes": ["By Löwdin's projections, Ru's d orbitals hold 7.60 electrons. These counts move charge from anions to cations, so they compare only between sites with like neighbours, and to about 0.03 electron.", "The remaining notes are on the crystal's structure and ground state.", "The ground state's bands, in r²SCAN, touch or overlap only slightly, and that functional can close a real gap."]}, "run_times": {"this_property": ["r²SCAN single point with electric field gradients, 2 runs (4 atoms): 21 s (20×20×20 k-mesh) and 39 s (27×27×27 k-mesh) on 4 vCPUs (AMD EPYC).", "r²SCAN single point (4 atoms, 16×16×16 k-mesh): 13 s on 4 vCPUs (AMD EPYC).", "Together these used 4.9 vCPU-minutes."]}}